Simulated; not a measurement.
{"formula": "Ba3Ca2Si2N6", "space_group": "C2/c", "property": "shifts of the vibrations at Γ with pressure", "method": {"name": "harmonic modes at Γ, from force constants by perturbation theory in r²SCAN, in cells with 2% less and more volume, with the shape and atoms relaxed", "program": "The DFT code, with our own scripts for the modes and their slopes", "known_error": "In our tests on 14 insulators without moments, half of 62 measured slopes, all under 10 cm⁻¹ per GPa, were met within 0.4, and nine in ten within 1.1."}, "notes": ["A Grüneisen parameter is −d ln ν/d ln V, and a slope is that times the frequency over the bulk modulus, both at zero pressure and 0 K.", "In our tests, two codes' Grüneisen parameters differed by up to 0.15 for lines above 170 cm⁻¹, and mostly by up to 0.4 for those from 90 to 150, and none under 90 was compared. For a line near 90 cm⁻¹ that pressure softens fast, they were −5.9 and −4.4.", "Polar modes are taken at their transverse frequencies.", "The cell's angles change too, so the axes' changes needn't add up to the volume's.", "The remaining notes are on the crystal's structure and ground state.", "The gap in r²SCAN is typically 20 to 30% too narrow, by our tests."], "values": {"highest_mode_slope_cm-1_per_GPa": 8.3, "highest_mode_gruneisen_parameter": 0.83, "least_gruneisen_parameter_of_modes_from_50_cm-1": 0.37, "modes": [{"frequency_cm-1": 53, "symmetry": "Au", "allowed_in": "infrared", "gruneisen_parameter": 1.3, "slope_cm-1_per_GPa": 0.8, "kinetic_energy_and_motion": "Ba 93%"}, {"frequency_cm-1": 56, "symmetry": "Bu", "allowed_in": "infrared", "gruneisen_parameter": 0.8, "slope_cm-1_per_GPa": 0.6, "kinetic_energy_and_motion": "Ba 91%"}, {"frequency_cm-1": 58, "symmetry": "Bg", "allowed_in": "Raman", "gruneisen_parameter": 2.5, "slope_cm-1_per_GPa": 1.7, "kinetic_energy_and_motion": "Ba 74%, Ca 18%"}, {"frequency_cm-1": 75, "symmetry": "Ag", "allowed_in": "Raman", "gruneisen_parameter": 1.0, "slope_cm-1_per_GPa": 0.9, "kinetic_energy_and_motion": "Ba 79%"}, {"frequency_cm-1": 80, "symmetry": "Bu", "allowed_in": "infrared", "gruneisen_parameter": 2.4, "slope_cm-1_per_GPa": 2.3, "kinetic_energy_and_motion": "Ba 89%"}, {"frequency_cm-1": 81, "symmetry": "Ag", "allowed_in": "Raman", "gruneisen_parameter": 1.6, "slope_cm-1_per_GPa": 1.6, "kinetic_energy_and_motion": "Ba 87%"}, {"frequency_cm-1": 86, "symmetry": "Bg", "allowed_in": "Raman", "gruneisen_parameter": 1.6, "slope_cm-1_per_GPa": 1.6, "kinetic_energy_and_motion": "Ba 94%"}, {"frequency_cm-1": 91, "symmetry": "Au", "allowed_in": "infrared", "gruneisen_parameter": 1.8, "slope_cm-1_per_GPa": 1.9, "kinetic_energy_and_motion": "Ba 81%"}, {"frequency_cm-1": 98, "symmetry": "Bg", "allowed_in": "Raman", "gruneisen_parameter": 1.3, "slope_cm-1_per_GPa": 1.6, "kinetic_energy_and_motion": "Ba 95%"}, {"frequency_cm-1": 99, "symmetry": "Bu", "allowed_in": "infrared", "gruneisen_parameter": 1.9, "slope_cm-1_per_GPa": 2.2, "kinetic_energy_and_motion": "Ba 54%, N 22%"}, {"frequency_cm-1": 101, "symmetry": "Au", "allowed_in": "infrared", "gruneisen_parameter": 1.5, "slope_cm-1_per_GPa": 1.8, "kinetic_energy_and_motion": "Ba 93%"}, {"frequency_cm-1": 102, "symmetry": "Ag", "allowed_in": "Raman", "gruneisen_parameter": 1.3, "slope_cm-1_per_GPa": 1.6, "kinetic_energy_and_motion": "Ba 99%"}, {"frequency_cm-1": 108, "symmetry": "Bg", "allowed_in": "Raman", "gruneisen_parameter": 1.3, "slope_cm-1_per_GPa": 1.7, "kinetic_energy_and_motion": "Ba 82%"}, {"frequency_cm-1": 114, "symmetry": "Bg", "allowed_in": "Raman", "gruneisen_parameter": 1.6, "slope_cm-1_per_GPa": 2.2, "kinetic_energy_and_motion": "Ba 87%"}, {"frequency_cm-1": 122, "symmetry": "Ag", "allowed_in": "Raman", "gruneisen_parameter": 1.6, "slope_cm-1_per_GPa": 2.3, "kinetic_energy_and_motion": "Ba 94%"}, {"frequency_cm-1": 134, "symmetry": "Au", "allowed_in": "infrared", "gruneisen_parameter": 1.1, "slope_cm-1_per_GPa": 1.8, "kinetic_energy_and_motion": "Ba 38%, N 32%, Ca 15%"}, {"frequency_cm-1": 142, "symmetry": "Bu", "allowed_in": "infrared", "gruneisen_parameter": 1.0, "slope_cm-1_per_GPa": 1.6, "kinetic_energy_and_motion": "Ba 61%, N 20%, Si 15%"}, {"frequency_cm-1": 152, "symmetry": "Bu", "allowed_in": "infrared", "gruneisen_parameter": 1.7, "slope_cm-1_per_GPa": 3.0, "kinetic_energy_and_motion": "N 43%, Ba 29%, Si 21%"}, {"frequency_cm-1": 155, "symmetry": "Bg", "allowed_in": "Raman", "gruneisen_parameter": 2.2, "slope_cm-1_per_GPa": 4.0, "kinetic_energy_and_motion": "Ca 49%, Ba 31%, N 18%"}, {"frequency_cm-1": 159, "symmetry": "Bu", "allowed_in": "infrared", "gruneisen_parameter": 1.3, "slope_cm-1_per_GPa": 2.5, "kinetic_energy_and_motion": "Ca 66%, Ba 26%"}, {"frequency_cm-1": 167, "symmetry": "Ag", "allowed_in": "Raman", "gruneisen_parameter": 0.5, "slope_cm-1_per_GPa": 0.9, "kinetic_energy_and_motion": "Ca 37%, N 30%, Ba 28%"}, {"frequency_cm-1": 171, "symmetry": "Au", "allowed_in": "infrared", "gruneisen_parameter": 2.29, "slope_cm-1_per_GPa": 4.7, "kinetic_energy_and_motion": "Ca 42%, N 27%, Si 16%"}, {"frequency_cm-1": 175, "symmetry": "Ag", "allowed_in": "Raman", "gruneisen_parameter": 2.08, "slope_cm-1_per_GPa": 4.4, "kinetic_energy_and_motion": "Ca 75%, N 22%"}, {"frequency_cm-1": 183, "symmetry": "Bg", "allowed_in": "Raman", "gruneisen_parameter": 1.15, "slope_cm-1_per_GPa": 2.5, "kinetic_energy_and_motion": "N 64%, Ca 22%; turns Si₂N₆ groups"}, {"frequency_cm-1": 185, "symmetry": "Au", "allowed_in": "infrared", "gruneisen_parameter": 0.84, "slope_cm-1_per_GPa": 1.9, "kinetic_energy_and_motion": "Ca 61%, N 23%"}, {"frequency_cm-1": 201, "symmetry": "Bu", "allowed_in": "infrared", "gruneisen_parameter": 1.98, "slope_cm-1_per_GPa": 4.8, "kinetic_energy_and_motion": "N 53%, Si 29%; shifts Si₂N₆ groups"}, {"frequency_cm-1": 202, "symmetry": "Bg", "allowed_in": "Raman", "gruneisen_parameter": 0.37, "slope_cm-1_per_GPa": 0.9, "kinetic_energy_and_motion": "Ca 53%, N 30%"}, {"frequency_cm-1": 223, "symmetry": "Ag", "allowed_in": "Raman", "gruneisen_parameter": 1.29, "slope_cm-1_per_GPa": 3.5, "kinetic_energy_and_motion": "N 65%, Ca 20%; turns Si₂N₆ groups"}, {"frequency_cm-1": 225, "symmetry": "Bg", "allowed_in": "Raman", "gruneisen_parameter": 1.41, "slope_cm-1_per_GPa": 3.8, "kinetic_energy_and_motion": "N 40%, Ca 39%"}, {"frequency_cm-1": 235, "symmetry": "Ag", "allowed_in": "Raman", "gruneisen_parameter": 1.31, "slope_cm-1_per_GPa": 3.7, "kinetic_energy_and_motion": "N 70%, Si 17%; turns Si₂N₆ groups"}, {"frequency_cm-1": 238, "symmetry": "Au", "allowed_in": "infrared", "gruneisen_parameter": 1.45, "slope_cm-1_per_GPa": 4.2, "kinetic_energy_and_motion": "N 49%, Si 30%, Ca 18%; shifts Si₂N₆ groups"}, {"frequency_cm-1": 242, "symmetry": "Bu", "allowed_in": "infrared", "gruneisen_parameter": 1.21, "slope_cm-1_per_GPa": 3.5, "kinetic_energy_and_motion": "Ca 74%, N 18%"}, {"frequency_cm-1": 257, "symmetry": "Ag", "allowed_in": "Raman", "gruneisen_parameter": 0.74, "slope_cm-1_per_GPa": 2.3, "kinetic_energy_and_motion": "Ca 90%"}, {"frequency_cm-1": 261, "symmetry": "Au", "allowed_in": "infrared", "gruneisen_parameter": 0.93, "slope_cm-1_per_GPa": 2.9, "kinetic_energy_and_motion": "Ca 50%, N 30%, Si 19%"}, {"frequency_cm-1": 267, "symmetry": "Au", "allowed_in": "infrared", "gruneisen_parameter": 0.88, "slope_cm-1_per_GPa": 2.9, "kinetic_energy_and_motion": "Ca 68%, N 15%"}, {"frequency_cm-1": 272, "symmetry": "Bg", "allowed_in": "Raman", "gruneisen_parameter": 1.21, "slope_cm-1_per_GPa": 4.0, "kinetic_energy_and_motion": "N 43%, Ca 41%"}, {"frequency_cm-1": 274, "symmetry": "Bu", "allowed_in": "infrared", "gruneisen_parameter": 1.29, "slope_cm-1_per_GPa": 4.3, "kinetic_energy_and_motion": "Ca 50%, N 42%"}, {"frequency_cm-1": 288, "symmetry": "Bg", "allowed_in": "Raman", "gruneisen_parameter": 1.52, "slope_cm-1_per_GPa": 5.3, "kinetic_energy_and_motion": "N 50%, Ca 35%; turns Si₂N₆ groups"}, {"frequency_cm-1": 301, "symmetry": "Bu", "allowed_in": "infrared", "gruneisen_parameter": 1.32, "slope_cm-1_per_GPa": 4.8, "kinetic_energy_and_motion": "N 62%, Ca 32%"}, {"frequency_cm-1": 306, "symmetry": "Ag", "allowed_in": "Raman", "gruneisen_parameter": 1.2, "slope_cm-1_per_GPa": 4.4, "kinetic_energy_and_motion": "N 46%, Ca 33%, Si 20%; turns Si₂N₆ groups"}, {"frequency_cm-1": 307, "symmetry": "Au", "allowed_in": "infrared", "gruneisen_parameter": 1.02, "slope_cm-1_per_GPa": 3.8, "kinetic_energy_and_motion": "N 77%; bends Si₂N₆ groups"}, {"frequency_cm-1": 327, "symmetry": "Bu", "allowed_in": "infrared", "gruneisen_parameter": 1.12, "slope_cm-1_per_GPa": 4.4, "kinetic_energy_and_motion": "N 89%; bends Si₂N₆ groups"}, {"frequency_cm-1": 342, "symmetry": "Bg", "allowed_in": "Raman", "gruneisen_parameter": 0.76, "slope_cm-1_per_GPa": 3.2, "kinetic_energy_and_motion": "N 95%; bends Si₂N₆ groups"}, {"frequency_cm-1": 350, "symmetry": "Au", "allowed_in": "infrared", "gruneisen_parameter": 1.22, "slope_cm-1_per_GPa": 5.2, "kinetic_energy_and_motion": "N 90%; bends Si₂N₆ groups"}, {"frequency_cm-1": 361, "symmetry": "Ag", "allowed_in": "Raman", "gruneisen_parameter": 0.78, "slope_cm-1_per_GPa": 3.4, "kinetic_energy_and_motion": "N 95%; bends Si₂N₆ groups"}, {"frequency_cm-1": 413, "symmetry": "Bu", "allowed_in": "infrared", "gruneisen_parameter": 0.76, "slope_cm-1_per_GPa": 3.8, "kinetic_energy_and_motion": "N 91%; bends Si₂N₆ groups"}, {"frequency_cm-1": 414, "symmetry": "Ag", "allowed_in": "Raman", "gruneisen_parameter": 0.85, "slope_cm-1_per_GPa": 4.3, "kinetic_energy_and_motion": "N 75%, Si 22%; bends Si₂N₆ groups"}, {"frequency_cm-1": 421, "symmetry": "Bg", "allowed_in": "Raman", "gruneisen_parameter": 0.39, "slope_cm-1_per_GPa": 2.0, "kinetic_energy_and_motion": "N 59%, Si 36%; bends Si₂N₆ groups"}, {"frequency_cm-1": 422, "symmetry": "Au", "allowed_in": "infrared", "gruneisen_parameter": 0.8, "slope_cm-1_per_GPa": 4.1, "kinetic_energy_and_motion": "N 92%; bends Si₂N₆ groups"}, {"frequency_cm-1": 441, "symmetry": "Ag", "allowed_in": "Raman", "gruneisen_parameter": 0.49, "slope_cm-1_per_GPa": 2.6, "kinetic_energy_and_motion": "N 52%, Si 45%; bends Si₂N₆ groups"}, {"frequency_cm-1": 446, "symmetry": "Bg", "allowed_in": "Raman", "gruneisen_parameter": 0.73, "slope_cm-1_per_GPa": 3.9, "kinetic_energy_and_motion": "N 57%, Si 33%; bends Si₂N₆ groups"}, {"frequency_cm-1": 467, "symmetry": "Bg", "allowed_in": "Raman", "gruneisen_parameter": 0.63, "slope_cm-1_per_GPa": 3.5, "kinetic_energy_and_motion": "Si 57%, N 39%; bends Si₂N₆ groups"}, {"frequency_cm-1": 469, "symmetry": "Ag", "allowed_in": "Raman", "gruneisen_parameter": 0.62, "slope_cm-1_per_GPa": 3.5, "kinetic_energy_and_motion": "Si 57%, N 42%; bends Si₂N₆ groups"}, {"frequency_cm-1": 474, "symmetry": "Bu", "allowed_in": "infrared", "gruneisen_parameter": 0.45, "slope_cm-1_per_GPa": 2.6, "kinetic_energy_and_motion": "N 85%; bends Si₂N₆ groups"}, {"frequency_cm-1": 483, "symmetry": "Au", "allowed_in": "infrared", "gruneisen_parameter": 0.58, "slope_cm-1_per_GPa": 3.4, "kinetic_energy_and_motion": "N 95%; bends Si₂N₆ groups"}, {"frequency_cm-1": 522, "symmetry": "Bu", "allowed_in": "infrared", "gruneisen_parameter": 0.48, "slope_cm-1_per_GPa": 3.1, "kinetic_energy_and_motion": "N 74%, Si 26%; bends Si₂N₆ groups"}, {"frequency_cm-1": 525, "symmetry": "Au", "allowed_in": "infrared", "gruneisen_parameter": 0.47, "slope_cm-1_per_GPa": 3.0, "kinetic_energy_and_motion": "N 71%, Si 27%; bends Si₂N₆ groups"}, {"frequency_cm-1": 561, "symmetry": "Ag", "allowed_in": "Raman", "gruneisen_parameter": 0.44, "slope_cm-1_per_GPa": 3.0, "kinetic_energy_and_motion": "N 61%, Si 39%; bends Si₂N₆ groups"}, {"frequency_cm-1": 574, "symmetry": "Bg", "allowed_in": "Raman", "gruneisen_parameter": 0.45, "slope_cm-1_per_GPa": 3.1, "kinetic_energy_and_motion": "N 64%, Si 36%; bends Si₂N₆ groups"}, {"frequency_cm-1": 594, "symmetry": "Bg", "allowed_in": "Raman", "gruneisen_parameter": 0.81, "slope_cm-1_per_GPa": 5.8, "kinetic_energy_and_motion": "N 94%; stretches Si–N antisymmetrically"}, {"frequency_cm-1": 596, "symmetry": "Ag", "allowed_in": "Raman", "gruneisen_parameter": 0.79, "slope_cm-1_per_GPa": 5.7, "kinetic_energy_and_motion": "N 94%; stretches Si–N antisymmetrically"}, {"frequency_cm-1": 665, "symmetry": "Bu", "allowed_in": "infrared", "gruneisen_parameter": 0.52, "slope_cm-1_per_GPa": 4.2, "kinetic_energy_and_motion": "N 62%, Si 37%; stretches Si–N"}, {"frequency_cm-1": 671, "symmetry": "Au", "allowed_in": "infrared", "gruneisen_parameter": 0.44, "slope_cm-1_per_GPa": 3.5, "kinetic_energy_and_motion": "N 53%, Si 47%; stretches Si–N"}, {"frequency_cm-1": 686, "symmetry": "Bu", "allowed_in": "infrared", "gruneisen_parameter": 0.57, "slope_cm-1_per_GPa": 4.7, "kinetic_energy_and_motion": "N 50%, Si 49%; stretches Si–N"}, {"frequency_cm-1": 712, "symmetry": "Ag", "allowed_in": "Raman", "gruneisen_parameter": 0.48, "slope_cm-1_per_GPa": 4.1, "kinetic_energy_and_motion": "N 93%; stretches Si–N symmetrically"}, {"frequency_cm-1": 712, "symmetry": "Bg", "allowed_in": "Raman", "gruneisen_parameter": 0.49, "slope_cm-1_per_GPa": 4.2, "kinetic_energy_and_motion": "N 92%; stretches Si–N symmetrically"}, {"frequency_cm-1": 716, "symmetry": "Au", "allowed_in": "infrared", "gruneisen_parameter": 0.68, "slope_cm-1_per_GPa": 5.9, "kinetic_energy_and_motion": "N 83%, Si 17%; stretches Si–N"}, {"frequency_cm-1": 759, "symmetry": "Bu", "allowed_in": "infrared", "gruneisen_parameter": 0.89, "slope_cm-1_per_GPa": 8.2, "kinetic_energy_and_motion": "N 83%, Si 17%; stretches Si–N"}, {"frequency_cm-1": 776, "symmetry": "Bg", "allowed_in": "Raman", "gruneisen_parameter": 0.95, "slope_cm-1_per_GPa": 8.9, "kinetic_energy_and_motion": "N 63%, Si 37%; stretches Si–N antisymmetrically"}, {"frequency_cm-1": 781, "symmetry": "Ag", "allowed_in": "Raman", "gruneisen_parameter": 0.96, "slope_cm-1_per_GPa": 9.0, "kinetic_energy_and_motion": "N 64%, Si 36%; stretches Si–N antisymmetrically"}, {"frequency_cm-1": 783, "symmetry": "Bu", "allowed_in": "infrared", "gruneisen_parameter": 0.93, "slope_cm-1_per_GPa": 8.8, "kinetic_energy_and_motion": "N 68%, Si 32%; stretches Si–N antisymmetrically"}, {"frequency_cm-1": 789, "symmetry": "Au", "allowed_in": "infrared", "gruneisen_parameter": 0.94, "slope_cm-1_per_GPa": 9.0, "kinetic_energy_and_motion": "N 62%, Si 38%; stretches Si–N antisymmetrically"}, {"frequency_cm-1": 812, "symmetry": "Au", "allowed_in": "infrared", "gruneisen_parameter": 0.81, "slope_cm-1_per_GPa": 7.9, "kinetic_energy_and_motion": "N 72%, Si 27%; stretches Si–N"}, {"frequency_cm-1": 827, "symmetry": "Bg", "allowed_in": "Raman", "gruneisen_parameter": 0.81, "slope_cm-1_per_GPa": 8.1, "kinetic_energy_and_motion": "N 71%, Si 29%; stretches Si–N symmetrically"}, {"frequency_cm-1": 828, "symmetry": "Ag", "allowed_in": "Raman", "gruneisen_parameter": 0.83, "slope_cm-1_per_GPa": 8.3, "kinetic_energy_and_motion": "N 70%, Si 29%; stretches Si–N symmetrically"}], "bulk_modulus_GPa": 83, "percent_change_of_axes_for_1_percent_of_volume": {"a": 0.22, "b": 0.43, "c": 0.33}}, "structure": {"cell": {"a": 10.06, "b": 6.833, "c": 13.288, "beta": 101.51}, "sites": [["Ba", "4e", 0, 0.0964, 0.25], ["Ba", "8f", 0.0599, 0.2373, 0.9923], ["Ca", "8f", 0.152, 0.4406, 0.7174], ["Si", "8f", 0.221, 0.3511, 0.4205], ["N", "8f", 0.0637, 0.4535, 0.3707], ["N", "8f", 0.1671, 0.1036, 0.6613], ["N", "8f", 0.2126, 0.0908, 0.4461]], "relaxed_in": "r²SCAN", "starting_structure": "a calculated one from the Materials Project"}, "ground_state": {"method": "r²SCAN", "program": "dft", "energy_above_hull_meV_per_atom": 0, "magnetic_order": "none"}, "notes_on_the_results": {"notes": ["A separate calculation of its harmonic spectrum, by frozen waves, found no imaginary mode at its own wavevectors."]}, "run_times": {"this_property": ["r²SCAN relaxation in a fixed cell, 7 runs (26 atoms, 100 k-points): from 12 s (1 step) to 26 s (5 steps) on 16 vCPUs (AMD EPYC), summing to 2.2 min.", "r²SCAN DFPT Γ-point phonons with their ground state, 3 runs (26 atoms, 36 k-points): 37 to 47 s each on 16 vCPUs (AMD EPYC), summing to 2.0 min.", "Together these used 69 vCPU-minutes."]}}